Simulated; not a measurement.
{"formula": "La3AuO6", "space_group": "P2/m", "property": "spin–orbit splittings at the band edges", "method": {"name": "r²SCAN with spin–orbit coupling", "program": "dft", "known_error": "In our tests on 11 semiconductors with no atom heavier than tellurium, r²SCAN's split-off energies were typically 5% under the measured ones (in Carrier and Wei, arXiv:cond-mat/0403409), while its gaps are usually too narrow, and its spin splittings have had only one test against measurement (Sakano et al., arXiv:1205.3005)."}, "notes": ["The bands, and so the gap, were made self-consistent with spin–orbit coupling, with no atom moved.", "The crystal has an inversion, which with time reversal keeps every level twofold, so no band's spins are split.", "Coordinates of k are in the reciprocal axes of the conventional cell.", "The remaining notes are on the crystal's structure and ground state.", "In our tests on compounds of Rh, Ir, Pd, Pt or Au with oxygen or a halogen, the gap in r²SCAN was typically 30 to 50% narrower than HSE06's, which may itself be too wide."], "values": {"r²SCAN_gap_without_the_coupling_eV": 2.19, "r²SCAN_gap_with_the_coupling_eV": 2.16, "valence_top_at": "zone-boundary point k = (0.5, 0.5, −0.5)", "conduction_bottom_at": "zone-boundary point k = (0, 0.5, 0.5)", "valence_spin_splitting_meV": 0, "valence_spin_splitting_coefficient_α_eV_Å": 0, "conduction_spin_splitting_meV": 0, "conduction_spin_splitting_coefficient_α_eV_Å": 0}, "structure": {"cell": {"a": 3.993, "b": 5.75, "c": 6.978, "beta": 104.17}, "sites": [["La", "1a", 0, 0, 0], ["La", "2n", 0.3859, 0.5, 0.726], ["Au", "1c", 0, 0, 0.5], ["O", "2j", 0.5, 0.2536, 0], ["O", "4o", 0.1378, 0.2494, 0.3335]], "relaxed_in": "r²SCAN", "starting_structure": "a calculated one, made by putting other elements into a structure from the Materials Project or the Crystallography Open Database and relaxing it with the learned potential PET-OMat"}, "ground_state": {"method": "r²SCAN", "program": "dft", "energy_above_hull_meV_per_atom": 0, "magnetic_order": "none"}, "notes_on_the_results": {"notes": ["Without the coupling, neither edge is a threefold level that lies clear of the other bands, so no split-off energy is given.", "The remaining notes are on the crystal's structure and ground state.", "The crystal's relaxation began in space group P-1 with 10 atoms in the primitive cell, and ended within 0.03 Å of the higher symmetry of space group P2/m."]}, "run_times": {"this_property": ["r²SCAN+SOC single point with band energies (10 atoms, 60 k-points, with a search for the band edges over many further k-points): 14 s on 16 vCPUs (AMD EPYC)."]}}